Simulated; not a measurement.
{"formula": "NaIBr", "space_group": "C2/m", "property": "orbital make-up of the electronic states", "method": {"name": "r²SCAN+rVV10, with Löwdin's projections of the states", "program": "our DFT code", "known_error": "In our tests on 61 crystals, our DFT code and VASP agreed within 0.05 eV on a centre and 1 point on a share nine times in ten, but another choice of orbitals often changes a share by 10 to 60% of itself, and typically moves a centre by 0.1 eV, or by 0.3 for an early metal's d and 0.7 for a metal's p."}, "notes": ["Our DFT code projects the states on free atoms' orbitals, made orthogonal by Löwdin's method, and our own script averages over energy, so counts and shares are approximate.", "A shell's centre is the mean energy of the middle 80% of its filled states, over all its element's atoms, and its marks are the means around their 10% and 90% points. Its count includes its share of the bonds, so a formally empty shell has one too.", "Energies are from the valence-band top, and states are counted down to −17 eV. A shell may have gaps between its marks, so its centre is a mean and needn't be a level. Weight in a distant band can pull a mark far out, and the centre too.", "The shares of the highest filled and the lowest empty state are means over any states that are degenerate with them. Those within 0.3 eV can differ, since a flatter band nearby can outweigh that state.", "The rest of the states lies in shells that aren't named, such as most elements' outer s, or in no orbital, as between the atoms. Most metals' empty p shells aren't projected on, so their neighbours' counts and shares take in part of that weight.", "These states are calculated without spin–orbit coupling, which would split Br 4p and I 5p.", "The remaining notes are on the crystal's structure and ground state.", "The gap of a halide in r²SCAN+rVV10 is typically 25 to 35% too narrow, by our tests."], "values": {"filled_shells": {"I 5p": {"electrons_per_atom": 5.1, "centre_eV": -2.06, "lower_mark_eV": -4.4, "upper_mark_eV": -0.5}, "Br 4p": {"electrons_per_atom": 5.7, "centre_eV": -2.31, "lower_mark_eV": -3.4, "upper_mark_eV": -1.4}}, "shares_within_0.3_eV_of_the_valence_band_top_percent": {"I 5p": 96, "Br 4p": 3, "the rest": 1}, "shares_within_0.3_eV_of_the_conduction_band_bottom_percent": {"I 5p": 80, "Br 4p": 11, "the rest": 9}, "shares_of_the_highest_filled_state_percent": {"I 5p": 98, "Br 4p": 2}, "shares_of_the_lowest_empty_state_percent": {"I 5p": 84, "Br 4p": 9, "the rest": 7}}, "structure": {"cell": {"a": 22.593, "b": 4.17, "c": 4.219, "beta": 96.37}, "sites": [["Na", "4i", 0.1773, 0, 0.2005], ["I", "4i", 0.4439, 0, 0.0959], ["Br", "4i", 0.3109, 0, 0.2974]], "relaxed_in": "r²SCAN+rVV10", "starting_structure": "a calculated one from the Alexandria database"}, "ground_state": {"method": "r²SCAN+rVV10", "program": "our DFT code", "energy_above_hull_meV_per_atom": 71, "magnetic_order": "none"}, "run_times": {"this_property": ["Our DFT code, r²SCAN+rVV10 single point with density of states (6 atoms, 6×6×6 k-mesh, 2,548-point k-mesh for the density of states): 51 s on 16 vCPUs (Intel Xeon)."]}}